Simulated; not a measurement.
{"material": "Two layers of MoS₂, parallel, under a vertical pressure of 1 GPa", "series": ["Two layers of MoS₂, parallel: the vertical pressure changes"], "method": "Plane-wave PAW DFT in VASP, with static nuclei and a dipole correction, for a free-standing stack. It's relaxed in r²SCAN+rVV10 at 380 eV and 12×12 k-points, and again in each of rev-vdW-DF2, optB86b-vdW and LDA, on that method's own lattice. The lattice is the lone layer's. HSE06-D3(BJ) gives single points on the r²SCAN+rVV10 structures, at 350 eV and 9×9 k-points. Levels are generalised Kohn–Sham ones, on the mesh and the lines of symmetry, or for HSE06 on its mesh and at the main method's edges and valleys. Spin–orbit coupling is left out unless it's named, and starts with spin were tried in r²SCAN+rVV10. Each layer's type of structure is assumed, and it may never have been made in that form. The whole upper layer is shifted along the cell's long diagonal, and at each shift only its mean place in the plane is held. Each stacking keeps its symmetry, which in the hollows is threefold. Barriers and stresses are read from a Fourier series through those energies and slopes. The pressure is a constant force on the outermost atoms, whose work the energies include. Real bilayers switch by moving their walls, so the barrier gives no coercive field. The FFT grids are set by hand, so that compared runs share them, and VASP warns wherever one is under its accurate size.", "definitions": "In the eclipsed stacking the facing anions lie over each other, and the hollow ones are a third and two thirds of the cell's long diagonal from it. A stacking's letters are its planes' sites from the bottom, with capitals for the anions and a space between layers. Two layers are parallel if the sites run the same way from the first plane of each to its second. The binding energy is against the layers alone on the same lattice, per area of one interface, and a spacing is between the facing planes of atoms. The potential's step is the electrostatic potential in the vacuum above less that below, and so is positive where the dipole points up. An electron's vacuum level is that much higher below than above. The polarisation is the dipole per area, which is ε₀ times the step. The moved electrons are those that cross the middle of a gap as the layers are put together.", "known_errors": ["Against measurements, r²SCAN+rVV10's mean absolute error, as a share of their mean, is 16% for the steps of BN's and four dichalcogenides' parallel stacks of 2 to 6 layers (chiefly Wang et al., arXiv:2108.07659, and Cao et al., arXiv:2407.20303; 14 values, mostly too low; 18% in changes between like cases, with 13 of 16 the right way; mark met); 2.8% for a BN bilayer's steps up to 1.7 GPa (arXiv:2609.30491; 5 values, mostly too high; 13% in changes between like cases, with 10 of 10 the right way; mark met); 6% for the splittings at K between the layers of WSe₂ (2 values; 36% in changes between like cases, with 1 of 1 the right way; mark met); 7% for bilayers' shear modes (10 values, mostly too low; 29% in changes between like cases, with 4 of 4 the right way; mark met); 6% for their breathing modes (7 values, mostly too low; 48% in changes between like cases, with 5 of 5 the right way; mark met); 51% for a shear wall's width in WS₂ (Weston et al., arXiv:1911.12664, who don't define it; 1 value, too high; mark missed); 0.3% for hexagonal layers' lattice constants, against their bulk crystals' (11 values, mostly too high; 2.2% in changes between like cases, with 53 of 53 the right way; mark met); 1.6% for the distances between layers' middles, against their bulk crystals' (13 values, mostly too high; 3.4% in changes between like cases, with 67 of 67 the right way; mark met). The marks are our own, and were set beforehand.", "Barriers and binding energies weren't checked against measurements. In an early sample of these bilayers, the bridge's energy differs from the RPA's by 6% (40 cases, and 30% at worst) in r²SCAN+rVV10, and by 77% (40 cases, mostly above, and 124% at worst) in HSE06-D3(BJ). Neither the RPA nor HSE06-D3(BJ) has its own spacings, on which that energy depends steeply.", "The LDA has no long-range dispersion. Its binding energies in an early sample of bilayers differ from r²SCAN+rVV10's by 34% (144 cases, mostly below, and 50% at worst).", "In an early sample, Quantum ESPRESSO differs from VASP by 7% (47 cases, mostly below, and at worst −9.9 against +1.9 mV) in the step, and 11% (56 cases, mostly below, and 18% at worst) in the bridge's energy. Each such percentage is the sum of the differences' sizes over the sum of the values'. A later case can differ by more than the sample's worst.", "A Janus layer's own step differs between the codes through Quantum ESPRESSO's potentials, which were made for PBE. In one MoSSe layer its step is 11% under VASP's with PseudoDojo's and 5% over with SG15's, while harder potentials move VASP's by under 2%.", "Band edges and gaps weren't checked against measurements. These methods' gaps, HSE06's included, are usually under a free layer's quasiparticle gap."], "layers_from_the_bottom": [{"layer": "MoS₂", "structure": "trigonal prismatic (H)", "r²SCAN+rVV10": {"own_lattice_constant_A": 3.171, "strain_percent": 0.0, "size_of_its_own_step_V": 0.0}}], "symmetry": "The two hollow stackings are each other's mirror images, with the same energy and opposite dipoles. So only the first is listed, and the bridge and the eclipsed stacking have no vertical dipole.", "lattice_constant_A": {"r²SCAN+rVV10": 3.171, "rev-vdW-DF2": 3.163, "optB86b-vdW": 3.161, "LDA": 3.12}, "stackings": {"first hollow": {"sites": "AbA BcB", "spacing_A": {"r²SCAN+rVV10": 2.99, "rev-vdW-DF2": 2.91, "optB86b-vdW": 2.924, "LDA": 2.786}, "potential's_step_mV": {"r²SCAN+rVV10": -69.9, "rev-vdW-DF2": -77.8, "optB86b-vdW": -74.3, "LDA": -101.4, "HSE06-D3(BJ)": -64.8}, "upward_force_left_on_the_upper_layer_eV_per_A_per_cell": {"HSE06-D3(BJ)": -0.139}, "electrons_moved_up_1e12_per_cm2": {"r²SCAN+rVV10": [2.29]}, "rise_of_the_mean_potential_at_the_atoms_between_the_layers_mV": {"r²SCAN+rVV10": -67.9, "rev-vdW-DF2": -75.4, "rev-vdW-DF2 with spin–orbit coupling": -75.3, "optB86b-vdW": -72.2, "LDA": -98.0, "HSE06": -63.3}, "shear_mode_of_rigid_layers_per_cm": {"r²SCAN+rVV10": 24.8, "rev-vdW-DF2": 26.4, "optB86b-vdW": 25.9, "LDA": 30.0}, "breathing_mode_of_rigid_layers_per_cm": {"r²SCAN+rVV10": 43.0, "rev-vdW-DF2": 43.8, "optB86b-vdW": 43.2, "LDA": 45.3}, "gap_eV": {"r²SCAN+rVV10": 1.198, "rev-vdW-DF2": 1.165, "rev-vdW-DF2 with spin–orbit coupling": 1.146, "optB86b-vdW": 1.194, "LDA": 1.06, "HSE06": 1.607}, "valence_and_conduction_edges_against_the_vacuum_above_eV": {"r²SCAN+rVV10": [-5.66, -4.462], "rev-vdW-DF2": [-5.66, -4.495], "rev-vdW-DF2 with spin–orbit coupling": [-5.658, -4.511], "optB86b-vdW": [-5.629, -4.436], "LDA": [-5.556, -4.496], "HSE06": [-5.9, -4.293]}, "their_places": {"r²SCAN+rVV10": ["Γ, with 46% and 54% on the layers from the bottom", "K, with 100% and 0% on the layers from the bottom"], "rev-vdW-DF2 with spin–orbit coupling": ["Γ, with 46% and 54% on the layers from the bottom", "0.53 of the way from Γ to K, with 64% and 36% on the layers from the bottom"], "HSE06": ["Γ, with 47% and 53% on the layers from the bottom", "K, with 100% and 0% on the layers from the bottom"]}, "splitting_of_the_top_two_filled_levels_at_K_meV": {"r²SCAN+rVV10": 75.0, "rev-vdW-DF2": 85.0, "rev-vdW-DF2 with spin–orbit coupling": 85.0, "optB86b-vdW": 81.0, "LDA": 114.0, "HSE06": 71.0}}, "bridge": {"sites": "midway between the hollows", "energy_over_the_first_hollow_meV_per_cell": {"r²SCAN+rVV10": 20.11, "LDA": 27.0, "HSE06-D3(BJ)": 31.38}, "spacing_A": {"r²SCAN+rVV10": 3.093, "LDA": 2.921}, "upward_force_left_on_the_upper_layer_eV_per_A_per_cell": {"HSE06-D3(BJ)": -0.127}}, "eclipsed": {"sites": "AbA AbA", "energy_over_the_first_hollow_meV_per_cell": {"r²SCAN+rVV10": 100.12, "optB86b-vdW": 100.89, "LDA": 107.95, "HSE06-D3(BJ)": 149.77}, "spacing_A": {"r²SCAN+rVV10": 3.565, "rev-vdW-DF2": 3.502, "optB86b-vdW": 3.508, "LDA": 3.488}, "upward_force_left_on_the_upper_layer_eV_per_A_per_cell": {"HSE06-D3(BJ)": -0.104}}}, "sliding_between_the_hollows": {"change_in_the_step_from_the_first_to_the_second_mV": {"r²SCAN+rVV10": 139.7, "rev-vdW-DF2": 155.6, "optB86b-vdW": 148.6, "LDA": 202.8, "HSE06-D3(BJ)": 129.6}, "half_the_change_in_polarisation_pC_per_m": {"r²SCAN+rVV10": 0.619, "rev-vdW-DF2": 0.689, "optB86b-vdW": 0.658, "LDA": 0.898, "HSE06-D3(BJ)": 0.574}, "methods_agree_on_that_change's_sign": "yes", "barrier_from_the_lower_hollow_meV_per_cell": {"r²SCAN+rVV10": 20.11, "LDA": 27.0}, "barrier_from_the_lower_hollow_meV_per_A2": {"r²SCAN+rVV10": 2.309, "LDA": 3.202}, "largest_shear_stress_out_of_the_lower_hollow_MPa": {"r²SCAN+rVV10": 635.0, "optB86b-vdW": 688.0, "LDA": 905.0}}, "lone_wall_between_opposite_domains": {"model": "These are worked out from each method's sliding curve and the layer's stiffness, by the continuum Frenkel–Kontorova model of two flat sheets that share the strain, and not from a cell with a wall in it. A shear wall runs along the slip, and a tensile one across it. The width is the slip over its steepest gradient.", "layer's_C11_and_C12_N_per_m": {"r²SCAN+rVV10": [144.5, 36.0], "rev-vdW-DF2": [137.9, 32.2], "optB86b-vdW": [138.8, 32.5], "LDA": [146.7, 33.5]}, "shear_wall's_energy_eV_per_nm": {"r²SCAN+rVV10": 1.079, "rev-vdW-DF2": 1.126, "optB86b-vdW": 1.107, "LDA": 1.287}, "shear_wall's_width_nm": {"r²SCAN+rVV10": 3.5, "rev-vdW-DF2": 3.26, "optB86b-vdW": 3.33, "LDA": 2.99}, "tensile_wall's_energy_eV_per_nm": {"r²SCAN+rVV10": 1.761, "rev-vdW-DF2": 1.819, "optB86b-vdW": 1.789, "LDA": 2.071}, "tensile_wall's_width_nm": {"r²SCAN+rVV10": 5.72, "rev-vdW-DF2": 5.27, "optB86b-vdW": 5.39, "LDA": 4.82}}, "r²SCAN+rVV10_along_the_long_diagonal": {"shift_from_the_eclipsed_stacking_A": [0.0, 0.915, 1.831, 2.289, 2.746], "energy_meV_per_cell": [100.12, 61.72, 0.0, 11.4, 20.11], "spacing_A": [3.565, 3.323, 2.99, 3.047, 3.093], "potential's_step_mV": [0.0, -12.3, -69.9, -45.1, 0.0]}, "r²SCAN+rVV10_structure_in_the_first_hollow": {"cell_A": [[2.7463, -1.5856, 0.0], [2.7463, 1.5856, 0.0], [0.0, 0.0, 24.0]], "fractional_positions": {"S": "0.0000 0.0000 0.3081; 0.0000 0.0000 0.4377; 0.3333 0.3333 0.5623; 0.3333 0.3333 0.6920", "Mo": "0.3333 0.3333 0.3729; 0.6667 0.6667 0.6271"}}, "run_times": ["r²SCAN+rVV10 relaxation in VASP, 5 runs (3 to 6 atoms): 48 to 220 s each on 8 vCPUs (AMD EPYC, Intel Xeon).", "r²SCAN+rVV10 relaxation in VASP, 6 runs (3 to 6 atoms): 91 to 508 s each on 16 vCPUs (AMD EPYC).", "r²SCAN+rVV10 single point and bands in VASP (6 atoms): 122 s on 16 vCPUs (Intel Xeon).", "r²SCAN+rVV10 single points in VASP (6 atoms): 452 s on 8 vCPUs (AMD EPYC).", "rev-vdW-DF2 relaxation in VASP, 9 runs (3 to 6 atoms): 22 to 459 s each on 8 vCPUs (AMD EPYC).", "rev-vdW-DF2 single point and bands in VASP (6 atoms): 112 s on 8 vCPUs (AMD EPYC).", "rev-vdW-DF2 single point and bands with spin–orbit coupling in VASP (6 atoms): 273 s on 16 vCPUs (AMD EPYC).", "rev-vdW-DF2 single points in VASP (6 atoms): 284 s on 8 vCPUs (AMD EPYC).", "optB86b-vdW relaxation in VASP, 9 runs (3 to 6 atoms): 32 to 262 s each on 8 vCPUs (AMD EPYC, Intel Xeon).", "optB86b-vdW single point and bands in VASP (6 atoms): 92 s on 8 vCPUs (AMD EPYC).", "optB86b-vdW single points in VASP (6 atoms): 223 s on 8 vCPUs (Intel Xeon).", "LDA relaxation in VASP, 9 runs (3 to 6 atoms): 15 to 254 s each on 8 vCPUs (AMD EPYC, Intel Xeon).", "LDA single point and bands in VASP (6 atoms): 55 s on 8 vCPUs (AMD EPYC).", "LDA single points in VASP (6 atoms): 143 s on 8 vCPUs (AMD EPYC).", "HSE06-D3(BJ) single point in VASP, 3 runs (6 atoms): 492 to 853 s each on 32 vCPUs (AMD EPYC, Intel Xeon).", "r²SCAN+rVV10 single points with spin in VASP (6 atoms): 362 s on 8 vCPUs (AMD EPYC).", "r²SCAN+rVV10 single points of the layers, together and alone, in VASP (6 atoms): 184 s on 8 vCPUs (AMD EPYC)."]}